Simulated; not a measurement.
{"material": "amorphous Si₃₂Al₂₈B₂₀Zn₂₀ oxide", "nominal_atomic_percent": {"Al": 10.94, "B": 7.81, "O": 60.94, "Si": 12.5, "Zn": 7.81}, "how_its_cells_were_made": "The learned potential PET-MAD-S 1.6 cooled 6 melts of about 100 atoms (starting temperature 4000 to 4400 K) at 110 to 120 K/ps, with its pressure corrected to DFT's, to 45% of their starting temperature, and then to 300 K in a few ps. VASP, in r²SCAN+rVV10 without spin, then relaxed each glass's atoms and volume at 0 K. Springs kept the hot anions from pairing. So fast a quench leaves more disorder than a real glass has, and the composition may really crystallise or unmix.", "cell": "Number 5 of 6. One cell's values scatter about the glass's.", "atoms_in_the_cell": {"Al": 11, "B": 7, "O": 61, "Si": 13, "Zn": 8}, "structure": {"method": "A learned potential's quench, last relaxed in r²SCAN+rVV10 by our DFT code.", "cubic_cell_side_angstrom": 11.129, "positions_angstrom": {"Al": [[7.41, 6.49, 10.67], [8.55, 6.43, 8.04], [9.94, 5.25, 5.76], [11.1, 4.26, 1.44], [5.31, 2.63, 0.61], [5.09, 8.57, 1.97], [1.06, 10.56, 10.96], [6.28, 7.09, 4.37], [9.36, 10.54, 1.14], [0.43, 3.85, 8.07], [0.68, 6.5, 8.21]], "B": [[4.81, 7.1, 10.96], [8.53, 1.01, 6.14], [6.81, 1.99, 3.73], [3.34, 7.33, 6.84], [9.37, 2.27, 0.7], [4.47, 5.06, 0.92], [8.75, 2.93, 4.81]], "O": [[5.03, 10.42, 1.95], [3.87, 8.26, 3.13], [2.38, 6.06, 3.43], [0.58, 7.97, 3.24], [7.81, 6.04, 1.17], [4.59, 7.43, 7.4], [2.31, 9.35, 0.21], [5.37, 4.18, 1.47], [10.05, 6.82, 5.07], [9.99, 3.54, 8.81], [9.77, 3.77, 4.87], [6.79, 0.6, 3.51], [5.8, 2.57, 10.04], [8.28, 8.01, 10.52], [7.17, 7.45, 8.05], [3.12, 7.59, 5.52], [10.48, 4.91, 11.09], [7.17, 10.91, 9.54], [8.06, 0.13, 7.06], [1.48, 0.46, 1.2], [7.57, 10.21, 1.3], [4.53, 6.38, 1.16], [5.87, 1.23, 7.78], [0.94, 7.67, 9.76], [9.84, 10.96, 2.71], [5.3, 8.43, 0.23], [10.55, 9.83, 0.03], [1.35, 5.01, 9.05], [0.68, 0.6, 4.17], [11.08, 5.52, 2.59], [8.06, 2.61, 3.68], [1.64, 6.89, 1.05], [2.34, 6.9, 7.63], [6.44, 1.41, 1.11], [6.45, 8.16, 5.63], [3.59, 1.93, 8.77], [8.13, 2.38, 6.06], [4.86, 6.06, 4.26], [3.51, 4.44, 0.06], [8.41, 5.26, 6.74], [8.59, 3.15, 11.02], [7.46, 5.88, 3.77], [10.26, 9.43, 4.77], [5.73, 6.34, 10.23], [10.12, 7.13, 8.32], [9.16, 0.99, 0.35], [9.43, 0.7, 5.21], [1.56, 3.48, 1.67], [3.49, 7.21, 10.28], [5.89, 9.71, 7.63], [3.71, 1.99, 0.89], [8.3, 5.38, 9.57], [5.72, 2.72, 3.88], [5.42, 3.77, 7.73], [0.13, 5.16, 6.91], [1.54, 0.21, 9.47], [10.24, 2.7, 1.63], [1.7, 2.64, 10.34], [9.14, 7.84, 2.83], [1.19, 2.33, 7.8], [6.56, 7.91, 2.76]], "Si": [[1.98, 1.68, 9.02], [9.42, 4.28, 10.1], [2.55, 3.09, 0.48], [10.28, 7.99, 4.04], [6.74, 11.02, 7.97], [10.41, 10.95, 4.23], [6.49, 0.07, 2.03], [5.1, 2.43, 8.55], [3.51, 7.01, 4.07], [7.9, 6.87, 2.51], [1.12, 6.61, 2.56], [2.07, 7.81, 10.91], [6.04, 8.15, 7.18]], "Zn": [[7.47, 1.44, 10.44], [6.91, 9.32, 10.62], [10.15, 8.22, 10.03], [3.27, 11.11, 1.47], [3.11, 5.65, 9.21], [0.54, 1.48, 2.51], [7.13, 3.9, 7.03], [5.93, 4.52, 3.39]]}}, "density": {"method": "The volume that VASP's r²SCAN+rVV10 gave after the learned potential's quench.", "known_error": "It was 4% from the measured density (root mean square) in 45 oxide glasses and dense films.", "g_per_cm3": 2.69}, "thermal_conductivity": {"method": "Calculated by the harmonic theory of Allen and Feldman, in r²SCAN+rVV10 without spin, by our plane-wave PAW DFT code. That relaxed the cell's atoms again at its volume, to 0.003 eV/Å, and found its force constants by perturbation theory, at 500 eV and Γ. They were interpolated to 4×4×4 wavevectors, with the long-ranged forces of the Born charges. A mode's diffusivity sums its couplings to the others by the heat flux, and we gave that sum's delta function a Gaussian's standard deviation of 1.5 meV, which is four spacings of the lower half of the modes. The modes have Bose–Einstein statistics, and the structure is frozen at every temperature. Anharmonicity, the long free paths of sound waves, any electrons' heat and a film's interfaces are left out.", "known_error": "It usually reads low, and it failed its check on films. For about 55 bulk oxide glasses at room temperature, it gave a median 0.8 of the measured value, and 0.65 to 1.1 for eight in ten. About a quarter of those were measured as diffusivities, which we multiplied by our own heat capacities. For 19 oxide and nitride films the median was 0.8 too, but that range was 0.5 to 1.6, and it predicted the changes between one laboratory's films no better than assuming none. In–Zn and In–Ga–Zn oxides read 0.45 to 0.75, and no oxide of Hf or Zr could be checked. Other temperatures are nearly unchecked, and the cold values can be much lower still, as Si₃N₄'s was at 100 K.", "at_300_k_w_per_m_k": 0.717, "along_x_y_and_z_at_300_k_w_per_m_k": [0.833, 0.707, 0.611], "by_temperature_w_per_m_k": {"100 K": 0.363, "150 K": 0.497, "200 K": 0.593, "250 K": 0.664, "300 K": 0.717, "400 K": 0.79, "500 K": 0.834, "600 K": 0.863}}, "dielectric_response": {"method": "Perturbation theory in r²SCAN+rVV10 by our DFT code, on a shifted 2×2×2 mesh, with the ions' part from the harmonic modes at Γ. One soft mode can dominate that part in a cell.", "known_error": "These weren't themselves checked against measurements. In 356 oxide cells both constants were a median 2% above those of a method in VASP, whose static constant erred by about 25% against measured oxides. That one was 1.6 to 1.8 times too high for five of nine films with much La or Zr, and only 0.4 to 0.6 of the four highest measured constants, those of Nb₂O₅, SrTa₂O₆, LaLuO₃ and a bismuth borate.", "electronic_dielectric_constant": 2.4, "static_dielectric_constant": 5.95, "mean_born_charges_e": {"Al": 2.63, "B": 2.19, "O": -1.66, "Si": 3.14, "Zn": 1.99}}, "run_times": ["r²SCAN+rVV10 relaxation, perturbation theory with a field and Allen–Feldman sums in our DFT code (100 atoms): 445 s on 16 vCPUs (AMD EPYC)."]}